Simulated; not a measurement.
{"formula": "Ti5WIn2", "space_group": "I4/mmm", "property": "Bader charges", "method": {"name": "r²SCAN, with Bader's analysis of the density", "program": "our DFT code", "known_error": "In our tests on over 100 crystals, our DFT code's and VASP's mean charges of an element differed by 0.01 e in the median, and by about 0.3 e at most, in perchlorates, where our DFT code's match a calculation with all the electrons."}, "notes": ["Sites are numbered by element in the order of the structure's list, and are given only where an element's atoms differ by 0.05 e or more.", "A Bader charge is not an oxidation state: in a salt it's usually smaller, and in an alloy it also counts how the atoms share the space.", "Our own script averages the atoms' charges, and gives any maximum of the density on a bond between two like atoms of a non-metal or metalloid to those atoms.", "Electrons between the atoms, as in an electride, count as an atom's unless the density has a maximum there.", "The values leave out spin–orbit coupling.", "The remaining notes are on the crystal's structure and ground state.", "r²SCAN can give a metal moments that are too large, or that the real one lacks, and can choose the wrong order."], "values": {"mean_charges_e": {"Ti": 0.87, "W": -2.36, "In": -0.99}, "charges_of_unlike_sites_e": {"Ti1": 0.64, "Ti2": 0.93}, "mean_basin_volumes_Å3": {"Ti": 12.8, "W": 28.6, "In": 24.8}}, "structure": {"cell": {"a": 4.693, "c": 12.91}, "sites": [["Ti", "2a", 0, 0, 0], ["Ti", "8g", 0, 0.5, 0.1132], ["W", "2b", 0, 0, 0.5], ["In", "4e", 0, 0, 0.2504]], "relaxed_in": "r²SCAN", "starting_structure": "a calculated one from the Alexandria database"}, "ground_state": {"method": "r²SCAN", "program": "our DFT code", "energy_above_hull_meV_per_atom": 14, "magnetic_order": "antiferromagnetic"}, "run_times": {"this_property": ["Our DFT code, r²SCAN single point with Bader charges (16 atoms, 320 k-points, spin-polarised): 46 s on 16 vCPUs (AMD EPYC)."]}}